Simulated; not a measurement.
{"formula": "PbS", "space_group": "Fm-3m", "property": "point defect", "of": {"defect": "N on S's site"}, "method": {"name": "r²SCAN+rVV10 supercell at one k-point, searched from several starting structures in PBEsol, corrected for its size, and set against HSE06's band edges, with the energies of the states that are stable or nearly so from a larger supercell of 128 atoms", "program": "VASP 6.6.1, with our DFT code for the band edges and the permittivity, and pydefect 0.10.1 for the correction", "known_error": "Twenty-four acceptors' levels were 0.26 eV from measured ones on average, and mostly too deep; formation energies were 0.5 eV off for Schottky and Frenkel pairs, nearly all in halides, and a like calculation of neutral oxygen vacancies was 0.8 eV off; those tests had no larger supercell, with which 21 acceptors' error fell from 0.22 to 0.16 eV."}, "notes": ["Charges from +3 to −1 were calculated, in a supercell of 54 atoms whose images lie 12.6 Å apart. There, at one mean-value k-point, away from Γ, VASP relaxed 17 defect structures with PBEsol, and then, with r²SCAN+rVV10, the best at each charge that the defect held. A relaxation stops, often at its first step in the second functional, once it is predicted to gain under 4 meV more in the first or 8 meV in the second, and that gain is counted. One that runs out of steps may have up to 50 meV left. The size correction (after Kumagai and Oba) uses a static permittivity of over 200.", "N₂ is taken as no richer than at 1000 K and 1 bar, and all else is at 0 K.", "Only the nearest neighbours are listed, so longer bonds may be left out.", "The remaining notes are on the crystal's structure and ground state.", "The ground state's two gaps alone don't show whether spin–orbit coupling has inverted the bands.", "Without spin–orbit coupling, the gap in r²SCAN+rVV10 of a compound of Pb, Bi or Po can be far wider than the real one, as it is in PbTe and Bi₂Te₃.", "With spin–orbit coupling a gap in r²SCAN+rVV10 is usually too narrow, unless the bands are inverted, so it needn't be nearer the real one than the gap without."], "caution": "Some of these results are doubtful; see the notes after them.", "values": {"host_band_gap_eV": 0.81, "stable_charges": [0, -1], "transition_levels": [{"charges": "0/-1", "above_valence_band_eV": 0.0, "below_conduction_band_eV": 0.8, "kind": "shallow acceptor"}], "formation_energy_with_fermi_level_at_valence_band_top_eV": {"+1": 3.77, "0": 3.25, "-1": 3.25}, "formation_energy_with_fermi_level_in_mid_gap_eV": 2.85, "growth_for_these_energies": {"favours_the_defect": "most", "chemical_potentials_from_elements_at_0_K_eV": {"N": -1.03, "S": -1.34}, "in_equilibrium_with": ["N₂ gas at 1000 K and 1 bar", "elemental Pb"]}}, "structure": {"cell": {"a": 5.941}, "sites": [["Pb", "4a", 0, 0, 0], ["S", "4b", 0.5, 0.5, 0.5]], "relaxed_in": "r²SCAN+rVV10", "starting_structure": "a measured one from the Crystallography Open Database"}, "ground_state": {"method": "r²SCAN+rVV10", "program": "our DFT code", "energy_above_hull_meV_per_atom": 0, "magnetic_order": "none"}, "notes_on_the_results": {"notes": ["Aligned by the mean electrostatic potential, HSE06's valence-band top lies 0.16 eV below r²SCAN+rVV10's, and its conduction-band bottom 0.05 eV above r²SCAN+rVV10's, whose gap is 0.60 eV with the supercell's settings. These values leave out spin–orbit coupling, which narrows the ground state's gap by 0.48 eV. Unless it is said below, a deep level stays put while those edges move, so its depth changes by that edge's shift.", "With r²SCAN+rVV10, VASP also relaxed the states that are stable or nearly so in a larger supercell, of 128 atoms whose images lie 16.8 Å apart, and corrected them likewise. That changed their energies by −0.05 eV at −1. The results include those changes, while the structures and any other state's energy are the first cell's. Counting from the valence-band top, the first cell alone gave (0/−1) shallow, under 0.01 eV from the valence-band top by a hydrogen-like model.", "The level (0/−1) is shallow: no deeper state of its hole was found by a search that began in PBEsol, and a hydrogen-like model with a calculated band mass of 0.16 free-electron masses binds it by under 0.01 eV. No positive state was found to be stable in the gap (though the crossing (+1/−1) lies only 0.26 eV inside the valence band).", "At a charge of −1, it has 6 Pb at 2.59 to 2.69 Å, where S had 6 Pb at 2.97 Å.", "At a charge of +1 it or the atoms near it can rearrange, but the best such structure that was found misses being stable by 0.52 eV where it comes nearest: it has 1 S at 1.69 Å and 2 Pb at 2.33 to 2.48 Å, where S had 6 Pb at 2.97 Å, and lies 3.2 Å off the site.", "With the Fermi level at the valence-band top, the formation energy is 4.09 eV at a charge of +3 and 3.89 eV at +2. By these runs those charges are never stable, and in a larger cell the defect may not keep them."]}, "run_times": {"this_property": ["Our DFT code, r²SCAN single point, 2 runs (2 atoms): 3 s (6×6×6 k-mesh) and 3 s (9×9×9 k-mesh) on 4 vCPUs.", "Our DFT code, r²SCAN single point with band energies, 3 runs (2 atoms): from 2 s (432 k-points, bands at 12 k-points) to 4 s (7×7×7 k-mesh, bands at 4 k-points) on 4 vCPUs (AMD EPYC), summing to 10 s.", "Our DFT code, HSE06 single point with band energies (2 atoms, 7×7×7 k-mesh, bands at 1 k-point): 10 s on 16 vCPUs (AMD EPYC).", "Our DFT code, r²SCAN DFPT Γ-point phonons, permittivity and Born charges with their ground state (2 atoms, 9×9×9 k-mesh, 9×9×9 k-mesh for the density and further k-points of its own for the field's response): 24 s on 4 vCPUs (AMD EPYC).", "Our DFT code, r²SCAN DFPT Γ-point phonons with their ground state (2 atoms, 14×14×14 k-mesh): 8 s on 16 vCPUs (AMD EPYC).", "pydefect, finite-size charge corrections, 19 runs: 1 to 4 s each on 4 vCPUs, summing to 39 s.", "Its runs, timed or not, include those on the perfect crystal, and any on an element, but not those behind its hull of competing phases."]}}